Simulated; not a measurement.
{"formula": "Ti4W2C3S3", "space_group": "C2/c", "property": "orbital make-up of the electronic states", "method": {"name": "r²SCAN, with Löwdin's projections of the states", "program": "our DFT code", "known_error": "In our tests on 61 crystals, our DFT code and VASP agreed within 0.05 eV on a centre and 1 point on a share nine times in ten, but another choice of orbitals often changes a share by 10 to 60% of itself, and typically moves a centre by 0.1 eV, or by 0.3 for an early metal's d and 0.7 for a metal's p."}, "notes": ["Our DFT code projects the states on free atoms' orbitals, made orthogonal by Löwdin's method, and our own script averages over energy, so counts and shares are approximate.", "A shell's centre is the mean energy of the middle 80% of its filled states, over all its element's atoms, and its marks are the means around their 10% and 90% points. Its count includes its share of the bonds, so a formally empty shell has one too.", "Energies are from the Fermi level, and states are counted down to −17 eV. A shell may have gaps between its marks, so its centre is a mean and needn't be a level. Weight in a distant band can pull a mark far out, and the centre too.", "Densities of states are of both spins, and are converged to about 5%, except beside narrow peaks and in dips. Those at the Fermi level are averaged over about 0.1 eV, so beside a steep edge they take in its tail.", "The rest of the states lies in shells that aren't named, such as most elements' outer s, or in no orbital, as between the atoms. Most metals' empty p shells aren't projected on, so their neighbours' counts and shares take in part of that weight.", "These states are calculated without spin–orbit coupling, which would split W 5d."], "values": {"filled_shells": {"Ti 3d": {"electrons_per_atom": 2.9, "centre_eV": -3.48, "lower_mark_eV": -8.6, "upper_mark_eV": -0.5}, "W 5d": {"electrons_per_atom": 4.8, "centre_eV": -4.4, "lower_mark_eV": null, "upper_mark_eV": -1.0}, "C 2p": {"electrons_per_atom": 3.4, "centre_eV": -4.8, "lower_mark_eV": -6.8, "upper_mark_eV": -3.2}, "S 3p": {"electrons_per_atom": 4.6, "centre_eV": -5.62, "lower_mark_eV": -7.7, "upper_mark_eV": -3.2}}, "states_at_the_fermi_level_per_eV_per_atom": 0.34, "mean_states_per_eV_per_atom_in_ranges_from_the_fermi_level": {"−1.5 to 0 eV": 0.27, "−0.3 to 0 eV": 0.35, "0 to 0.3 eV": 0.37, "0 to 1.5 eV": 0.72}, "shares_at_the_fermi_level_percent": {"Ti 3d": 59, "W 5d": 26, "S 3p": 6, "C 2p": 4, "the rest": 5}, "states_at_the_fermi_level_per_eV_per_atom_of_its_element": {"Ti 3d": 0.61, "W 5d": 0.53, "C 2p": 0.056, "S 3p": 0.087}}, "structure": {"cell": {"a": 9.712, "b": 5.615, "c": 11.562, "beta": 106.17}, "sites": [["Ti", "8f", 0.1157, 0.0838, 0.098], ["Ti", "8f", 0.2176, 0.083, 0.402], ["W", "8f", 0.0551, 0.4161, 0.9126], ["C", "4c", 0.25, 0.25, 0], ["C", "8f", 0.0857, 0.2437, 0.5001], ["S", "4e", 0, 0.9106, 0.25], ["S", "8f", 0.1639, 0.4196, 0.2503]], "relaxed_in": "r²SCAN", "starting_structure": "a calculated one from the Open Quantum Materials Database"}, "ground_state": {"method": "r²SCAN", "program": "our DFT code", "energy_above_hull_meV_per_atom": 95, "magnetic_order": "none"}, "notes_on_the_results": {"notes": ["Part of W 5d lies far down, among the s bands, which pull its lower mark down to −9.6 eV, so that isn't given as a value.", "Within 1.5 eV of the Fermi level the density of states, per eV and atom and averaged over about 0.1 eV, is highest (1.34) at the upper end of that range. Within 1.5 eV of the Fermi level it is lowest (0.14) at −1.10 eV."]}, "run_times": {"this_property": ["Our DFT code, r²SCAN single point with density of states (24 atoms, 256 k-points, 1,176-point k-mesh for the density of states): 2.7 min on 16 vCPUs (Intel Xeon)."]}}